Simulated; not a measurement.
{"material": "VSi₂ on CdZnTe₂(001)", "family": "semiconductors under one contact", "design": {"semiconductor": "CdZnTe2", "face": "(001)", "contact": "VSi2"}, "name": "VSi₂ on CdZnTe₂(001)", "semiconductor": "CdZnTe2", "semiconductor_face": "(001)", "contact": "VSi2", "contact_structure": "CrSi₂ type", "contact_space_group": "P6_222", "spin": "none, so any magnetic order is left out", "terminating_element": null, "segregated_element": null, "method": "Periodic cells of alternating semiconductor and contact, each with two interfaces and its own orientation of the contact, which takes the strain. The learned potential PET-MAD chose each cell's endings and arrangement. Our DFT code then relaxed all but the semiconductor's middle in r²SCAN (PAW, 480 eV). A barrier joins r²SCAN's Fermi level to the bulk's HSE06 band edges through the electrostatic potential in that middle, with spin–orbit coupling in the valence edge. It and the interface energy are means of the cell's two interfaces. The interface energy is against the bulk semiconductor and the strained contact, whose strain energy is the learned potential's, at the chemical potentials given, which are in the middle of any range that is left free, and against the pure element for any added atoms. That with no reservoir has each cell at the potentials that favour it least, of those that the two crystals allow with the difference between the two mixed elements held as given. A relaxation has settled once its forces are under 0.12 eV/Å and the next step promises under 0.03 eV, or once they are under 0.35 eV/Å and two steps have gained under 0.03 eV.", "check_against_measurements": {"summary": "The calculated electron barriers were compared with 84 published values, for cleanly laid metals and a few silicides on 16 semiconductors, and their difference between two semiconductors under one contact was 0.42 eV off (root mean square), or 0.38 eV without two partly finished cases. Diamond, SiC, GaN and ZnO were then set aside, as their barriers had been 0.6 to 1.2 eV off in separate checks of changing the contact, and on the other eleven it was 0.30 eV off, against 0.58 eV for predicting none, with barriers that were 0.16 eV too low on average, and nearly 0.4 eV on ZnS, ZnTe and CdTe. The difference between two contacts on one III–V crystal was worse than predicting none, and so was that between two nitrides or other such compounds on Si or Ge. On Ge, counting a later comparison, six of the seven contacts that were calculated under 0.35 eV measure 0.49 to 0.60. The ordered alloys, InAs, GaSb, AlSb, AlP, BP, BAs, BeTe, CdSe, the polar faces of CdS, compound contacts on any of these but Si and Ge, hole barriers, interface energies and the effect of changing the face are unchecked.", "properties": {"electron barrier": {"bar": "missed, with an error in a change of 0.42 eV, against a bar of 0.40 and 1.50 for predicting no change, once two partly finished cases are counted", "least_change_taken_as_resolved": "0.45 eV"}}, "failed": {"a barrier's change between two contacts on one III–V crystal": "an error in a change of 0.22 eV, against a bar of 0.40 and 0.17 for predicting no change", "a barrier's change between two nitrides or other such compounds on Si or Ge": "an error in a change of 0.36 eV, against a bar of 0.40 and 0.26 for predicting no change"}}, "notes": ["every interface is clean and at 0 K; the search lets the outer 3 to 4 Å of each crystal mix, which for a reactive metal can take up most or all of the contact, as that may be only 11 Å thick", "the search is short and can miss the lowest arrangement, and the barriers have no image lowering or band bending", "the k-mesh is shifted to leave out the zone's centre, so states at a band's very edge aren't sampled; a negative barrier means that the Fermi level lies in the band, and its size is rough", "VASP supplied the band edges' small steps from the k-mesh to the true extrema, and the spin–orbit shift", "the two mixed elements' chemical potentials differ as the energies of formation of CdTe and ZnTe do, or as nearly as the contact allows", "CdZnTe₂ is an ordered crystal, which stands for the alloy with equal parts", "a parent compound's calculated gap is 0.2 to 0.4 eV too narrow, so this crystal's is probably narrower than the real alloy's"], "caution": "Some of these results are doubtful; see the notes after them.", "electron_barrier_eV": 0.94, "hole_barrier_eV": 0.53, "hse06_band_gap_eV": 1.48, "interface_energy_J_per_m2": 1.6, "interface_energy_with_no_reservoir_J_per_m2": 2.22, "values_are": "means over the cells", "cells_without_a_result": 0, "barrier_standard_error_eV": 0.11, "barrier_standard_error_is": "from the difference between a cell's two interfaces", "chemical_potentials_against_the_elements_eV": {"Cd": -0.56, "Zn": -0.56, "Te": -0.56, "V": -0.7, "Si": -0.35}, "cells": [{"contact_face": "(10-10)", "contact_strains_percent": [4.6, -0.1], "area_angstrom2": 119.8, "formula": "Cd23Si79Te56V44Zn23", "electron_barrier_eV": 1.1, "hole_barrier_eV": 0.38, "interface_energy_J_per_m2": 1.48, "rough_electron_barriers_at_the_semiconductors_upper_and_lower_faces_from_the_field_in_its_middle_eV": [1.33, 0.86], "k_mesh": [4, 2, 1], "largest_force_eV_per_angstrom": 0.071, "relaxation_settled": true, "thickest_mixed_layer_angstrom": 0.0, "contact_atoms": 123, "contact_atoms_over_3.6_angstrom_from_the_semiconductors": 77, "structure_from_the_learned_potential": {"lattice_angstrom": [[4.468, 4.468, 0.0], [-13.403, 13.403, 0.0], [0.656, 1.353, 41.753]], "species": ["Si", "Si", "Si", "Si", "Si", "Si", "Si", "Si", "V", "V", "V", "V", "Si", "Si", "Si", "Si", "Si", "Si", "Si", "Si", "Si", "Si", "Si", "Si", "V", "V", "V", "V", "V", "V", "V", "V", "Si", "Si", "Si", "Te", "Te", "Te", "Te", "Te", "Te", "Te", "Cd", "Cd", "Cd", "Cd", "Cd", "Te", "Te", "Te", "Te", "Te", "Te", "Zn", "Zn", "Zn", "Zn", "Zn", "Zn", "Te", "Te", "Te", "Te", "Te", "Te", "Cd", "Cd", "Cd", "Cd", "Cd", "Cd", "Te", "Te", "Te", "Te", "Te", "Te", "Zn", "Zn", "Zn", "Zn", "Zn", "Zn", "Te", "Te", "Te", "Te", "Te", "Te", "Cd", "Cd", "Cd", "Cd", "Cd", "Cd", "Te", "Te", "Te", "Te", "Te", "Te", "Zn", "Zn", "Zn", "Zn", "Zn", "Zn", "Te", "Te", "Te", "Te", "Te", "Te", "Cd", "Cd", "Cd", "Cd", "Cd", "Cd", "Te", "Te", "Te", "Te", "Te", "Te", "Zn", "Zn", "Zn", "Te", "Te", "Te", "Te", "Te", "Te", "Te", "Zn", "Zn", "Si", "Si", "Si", "Si", "V", "V", "V", "V", "V", "V", "V", "V", "Si", "Si", "Si", "Si", "Si", "Si", "Si", "Si", "Si", "Si", "Si", "Si", "V", "V", "V", "V", "Si", "Si", "Si", "Si", "Si", "Si", "Si", "Si", "Si", "Si", "Si", "Si", "V", "V", "V", "V", "V", "V", "V", "V", "Si", "Si", "Si", "Si", "Si", "Si", "Si", "Si", "Si", "Si", "Si", "Si", "V", "V", "V", "V", "Si", "Si", "Si", "Si", "Si", "Si", "Si", "Si", "Si", "Si", "Si", "Si", "V", "V", "V", "V", "V", "V", "V", "V", "Si", "Si", "Si", "Si"], "cartesian_positions_angstrom": [[-7.929, 16.162, -17.084], [-1.0, 6.211, -17.071], [2.125, 6.081, -17.078], [2.348, 2.89, -17.075], [-4.329, 9.586, -17.017], [-1.244, 9.434, -17.028], [-4.603, 12.798, -17.02], [-7.688, 12.949, -17.038], [0.001, 2.249, -16.471], [-10.076, 12.336, -16.43], [-3.323, 5.573, -16.419], [-6.702, 8.958, -16.382], [0.494, 7.696, -15.845], [-9.425, 14.682, -15.85], [0.622, 4.589, -15.838], [3.859, 4.379, -15.839], [-2.711, 7.914, -15.687], [-6.227, 14.472, -15.688], [-2.87, 11.097, -15.65], [-6.066, 11.29, -15.65], [-11.694, 14.003, -15.176], [-1.688, 3.898, -15.17], [-8.378, 10.686, -15.045], [-5.03, 7.237, -15.037], [-4.429, 9.558, -14.517], [-1.09, 9.338, -14.521], [-4.509, 12.828, -14.516], [-7.857, 13.049, -14.529], [-7.986, 16.192, -14.503], [-0.934, 6.173, -14.48], [2.097, 6.038, -14.484], [2.379, 2.939, -14.484], [0.012, 2.231, -13.996], [-3.306, 5.732, -13.884], [-10.106, 12.162, -13.869], [-6.703, 8.964, -13.008], [0.598, 7.773, -12.813], [-9.514, 14.596, -12.819], [0.489, 4.5, -12.724], [4.018, 4.443, -12.728], [-2.796, 9.441, -12.456], [-6.144, 13.008, -12.456], [-2.308, 6.78, -11.511], [-6.706, 15.562, -11.216], [-6.735, 10.792, -10.799], [-6.67, 7.167, -10.768], [2.171, 6.474, -10.286], [0.25, 2.205, -9.441], [-4.329, 6.658, -9.366], [-8.96, 15.724, -9.406], [-9.023, 11.242, -9.309], [-0.334, 6.601, -9.234], [-4.467, 11.188, -9.161], [-4.508, 13.491, -7.802], [-8.925, 13.567, -7.886], [-0.013, 8.907, -7.835], [-4.437, 8.882, -7.819], [0.048, -0.004, -7.892], [-0.006, 4.295, -7.821], [-6.702, 13.403, -6.376], [-11.169, 13.403, -6.376], [-2.234, 8.936, -6.376], [-6.702, 8.936, -6.376], [2.234, 4.468, -6.376], [-2.234, 4.468, -6.376], [-6.702, 11.169, -4.653], [-11.169, 11.169, -4.653], [-2.234, 6.702, -4.653], [-6.702, 6.702, -4.653], [-11.169, 15.637, -4.653], [2.234, 6.702, -4.653], [-4.468, 11.169, -2.929], [-8.936, 11.169, -2.929], [0.0, 6.702, -2.929], [-4.468, 6.702, -2.929], [-8.936, 15.637, -2.929], [0.0, 2.234, -2.929], [-4.468, 13.403, -1.464], [-8.936, 13.403, -1.464], [0.0, 8.936, -1.464], [-4.468, 8.936, -1.464], [0.0, 0.0, -1.464], [0.0, 4.468, -1.464], [-6.702, 13.403, 0.0], [-11.169, 13.403, 0.0], [-2.234, 8.936, 0.0], [-6.702, 8.936, 0.0], [2.234, 4.468, 0.0], [-2.234, 4.468, 0.0], [-6.702, 11.169, 1.724], [-11.169, 11.169, 1.724], [-2.234, 6.702, 1.724], [-6.702, 6.702, 1.724], [-11.169, 15.637, 1.724], [2.234, 6.702, 1.724], [-4.468, 11.169, 3.447], [-8.936, 11.169, 3.447], [0.0, 6.702, 3.447], [-4.468, 6.702, 3.447], [-8.936, 15.637, 3.447], [0.0, 2.234, 3.447], [-4.468, 13.403, 4.912], [-8.936, 13.403, 4.912], [0.0, 8.936, 4.912], [-4.468, 8.936, 4.912], [0.0, 0.0, 4.912], [0.0, 4.468, 4.912], [-6.702, 13.403, 6.376], [-11.169, 13.403, 6.376], [-2.234, 8.936, 6.376], [-6.702, 8.936, 6.376], [2.234, 4.468, 6.376], [-2.234, 4.468, 6.376], [-6.687, 11.166, 8.113], [-11.181, 11.172, 8.112], [-2.196, 6.722, 8.151], [-6.598, 6.667, 8.136], [-11.21, 15.639, 8.111], [2.224, 6.717, 8.12], [0.038, 6.492, 9.864], [-4.427, 6.808, 9.892], [-8.964, 15.4, 9.863], [-8.943, 11.417, 9.872], [-4.448, 10.988, 9.859], [0.004, 2.423, 9.926], [-8.929, 8.966, 9.932], [4.397, 4.445, 10.002], [-3.99, 4.4, 10.645], [-2.177, 4.684, 12.643], [-7.296, 15.22, 13.518], [3.091, 4.267, 13.773], [-8.505, 9.767, 13.854], [-5.053, 6.546, 13.864], [-3.749, 10.721, 13.866], [-0.264, 7.347, 13.838], [-1.471, 2.726, 14.043], [-11.671, 13.327, 14.281], [-9.35, 13.687, 15.028], [0.632, 3.564, 15.036], [-6.086, 10.274, 15.076], [-2.68, 7.013, 15.066], [-3.407, 4.685, 15.489], [-9.979, 11.339, 15.572], [-6.722, 7.947, 15.616], [-2.07, 9.34, 15.611], [1.229, 5.854, 15.6], [-8.819, 16.026, 15.62], [-5.268, 12.564, 15.65], [-0.022, 1.286, 15.651], [-11.093, 15.32, 16.18], [-7.669, 12.034, 16.207], [-1.075, 5.259, 16.241], [-4.385, 8.64, 16.322], [-1.712, 2.938, 16.794], [-7.003, 14.298, 16.836], [-11.745, 13.036, 16.878], [-0.35, 7.584, 16.882], [-5.044, 6.33, 16.941], [-8.382, 9.711, 16.941], [2.978, 4.214, 16.924], [-3.696, 10.938, 16.976], [-9.368, 13.669, 17.532], [-6.04, 10.296, 17.584], [-2.706, 6.968, 17.57], [0.631, 3.601, 17.549], [-3.325, 4.606, 18.14], [1.262, 5.961, 18.146], [-10.016, 11.326, 18.162], [-2.073, 9.307, 18.191], [-5.402, 12.659, 18.193], [-8.767, 16.012, 18.168], [-6.665, 7.961, 18.209], [0.018, 1.251, 18.169], [-7.708, 11.99, 18.801], [-11.078, 15.334, 18.788], [-1.032, 5.281, 18.798], [-4.371, 8.634, 18.85], [-8.356, 9.675, 19.516], [-11.702, 13.012, 19.476], [-1.679, 2.957, 19.464], [-5.022, 6.306, 19.512], [-7.064, 14.313, 19.48], [2.964, 4.251, 19.483], [-0.383, 7.606, 19.479], [-3.72, 10.957, 19.533], [-6.043, 10.316, 20.191], [-9.385, 13.664, 20.142], [0.643, 3.604, 20.134], [-2.698, 6.954, 20.163], [-10.059, 11.359, 20.809], [-0.019, 1.3, 20.787], [-3.376, 4.65, 20.796], [-6.718, 8.01, 20.848], [-5.365, 12.618, 20.836], [-8.717, 15.966, 20.795], [1.322, 5.907, 20.786], [-2.025, 9.261, 20.834], [-7.717, 11.99, 21.45], [-11.074, 15.338, 21.415], [-1.027, 5.277, 21.421], [-4.371, 8.63, 21.465], [-7.088, 14.341, 22.068], [2.956, 4.281, 22.038], [-0.395, 7.621, 22.053], [-3.742, 10.984, 22.104], [-8.348, 9.645, 22.099], [-11.693, 12.994, 22.043], [-1.652, 2.929, 22.034], [-4.999, 6.278, 22.086], [-9.384, 13.665, 22.714], [0.654, 3.605, 22.69], [-2.7, 6.95, 22.73], [-6.042, 10.312, 22.768], [-10.043, 11.357, 23.393], [0.006, 1.288, 23.35], [-3.338, 4.62, 23.362], [-6.685, 7.996, 23.428], [-8.753, 15.994, 23.353], [1.303, 5.921, 23.354], [-2.045, 9.259, 23.407], [-5.406, 12.629, 23.423], [-7.726, 11.994, 24.101], [-11.075, 15.346, 24.037], [-1.016, 5.266, 24.045], [-4.364, 8.627, 24.108]]}, "structure_relaxed_in_r2scan": {"lattice_angstrom": [[4.468, 4.468, 0.0], [-13.403, 13.403, 0.0], [0.675, 1.404, 41.771]], "species": ["Si", "Si", "Si", "Si", "Si", "Si", "Si", "Si", "V", "V", "V", "V", "Si", "Si", "Si", "Si", "Si", "Si", "Si", "Si", "Si", "Si", "Si", "Si", "V", "V", "V", "V", "V", "V", "V", "V", "Si", "Si", "Si", "Te", "Te", "Te", "Te", "Te", "Te", "Te", "Cd", "Cd", "Cd", "Cd", "Cd", "Te", "Te", "Te", "Te", "Te", "Te", "Zn", "Zn", "Zn", "Zn", "Zn", "Zn", "Te", "Te", "Te", "Te", "Te", "Te", "Cd", "Cd", "Cd", "Cd", "Cd", "Cd", "Te", "Te", "Te", "Te", "Te", "Te", "Zn", "Zn", "Zn", "Zn", "Zn", "Zn", "Te", "Te", "Te", "Te", "Te", "Te", "Cd", "Cd", "Cd", "Cd", "Cd", "Cd", "Te", "Te", "Te", "Te", "Te", "Te", "Zn", "Zn", "Zn", "Zn", "Zn", "Zn", "Te", "Te", "Te", "Te", "Te", "Te", "Cd", "Cd", "Cd", "Cd", "Cd", "Cd", "Te", "Te", "Te", "Te", "Te", "Te", "Zn", "Zn", "Zn", "Te", "Te", "Te", "Te", "Te", "Te", "Te", "Zn", "Zn", "Si", "Si", "Si", "Si", "V", "V", "V", "V", "V", "V", "V", "V", "Si", "Si", "Si", "Si", "Si", "Si", "Si", "Si", "Si", "Si", "Si", "Si", "V", "V", "V", "V", "Si", "Si", "Si", "Si", "Si", "Si", "Si", "Si", "Si", "Si", "Si", "Si", "V", "V", "V", "V", "V", "V", "V", "V", "Si", "Si", "Si", "Si", "Si", "Si", "Si", "Si", "Si", "Si", "Si", "Si", "V", "V", "V", "V", "Si", "Si", "Si", "Si", "Si", "Si", "Si", "Si", "Si", "Si", "Si", "Si", "V", "V", "V", "V", "V", "V", "V", "V", "Si", "Si", "Si", "Si"], "cartesian_positions_angstrom": [[-7.961, 16.133, -17.064], [-1.039, 6.194, -17.063], [2.098, 6.051, -17.077], [2.307, 2.875, -17.073], [-4.355, 9.558, -17.009], [-1.28, 9.426, -17.032], [-4.645, 12.782, -17.007], [-7.72, 12.916, -17.034], [-0.035, 2.231, -16.509], [-10.076, 12.31, -16.477], [-3.389, 5.556, -16.47], [-6.733, 8.935, -16.397], [0.5, 7.655, -15.86], [-9.501, 14.671, -15.852], [0.578, 4.58, -15.847], [3.834, 4.343, -15.844], [-2.745, 7.906, -15.699], [-6.26, 14.434, -15.694], [-2.863, 11.062, -15.674], [-6.141, 11.28, -15.668], [-11.742, 13.952, -15.183], [-1.71, 3.899, -15.191], [-8.432, 10.639, -15.117], [-5.047, 7.245, -15.121], [-4.458, 9.581, -14.491], [-1.118, 9.325, -14.525], [-4.541, 12.763, -14.488], [-7.89, 13.02, -14.52], [-8.053, 16.112, -14.482], [-0.941, 6.212, -14.474], [2.048, 5.993, -14.502], [2.354, 2.933, -14.499], [-0.026, 2.211, -14.053], [-3.333, 5.718, -13.956], [-10.15, 12.143, -13.909], [-6.728, 8.948, -12.956], [0.645, 7.777, -12.803], [-9.632, 14.547, -12.798], [0.428, 4.489, -12.74], [3.973, 4.418, -12.742], [-2.823, 9.407, -12.433], [-6.168, 13.014, -12.432], [-2.308, 6.69, -11.573], [-6.767, 15.665, -11.308], [-6.749, 10.801, -10.763], [-6.7, 7.135, -10.738], [2.202, 6.541, -10.12], [0.311, 2.211, -9.417], [-4.325, 6.655, -9.387], [-8.976, 15.734, -9.423], [-9.071, 11.255, -9.339], [-0.35, 6.594, -9.248], [-4.486, 11.187, -9.13], [-4.513, 13.521, -7.805], [-8.921, 13.587, -7.894], [-0.019, 8.904, -7.843], [-4.437, 8.866, -7.813], [0.046, -0.006, -7.888], [-0.003, 4.289, -7.806], [-6.702, 13.403, -6.376], [-11.169, 13.403, -6.376], [-2.234, 8.936, -6.376], [-6.702, 8.936, -6.376], [2.234, 4.468, -6.376], [-2.234, 4.468, -6.376], [-6.702, 11.169, -4.653], [-11.169, 11.169, -4.653], [-2.234, 6.702, -4.653], [-6.702, 6.702, -4.653], [-11.169, 15.637, -4.653], [2.234, 6.702, -4.653], [-4.468, 11.169, -2.929], [-8.936, 11.169, -2.929], [0.0, 6.702, -2.929], [-4.468, 6.702, -2.929], [-8.936, 15.637, -2.929], [0.0, 2.234, -2.929], [-4.468, 13.403, -1.464], [-8.936, 13.403, -1.464], [0.0, 8.936, -1.464], [-4.468, 8.936, -1.464], [0.0, 0.0, -1.464], [0.0, 4.468, -1.464], [-6.702, 13.403, 0.0], [-11.169, 13.403, 0.0], [-2.234, 8.936, 0.0], [-6.702, 8.936, 0.0], [2.234, 4.468, 0.0], [-2.234, 4.468, 0.0], [-6.702, 11.169, 1.724], [-11.169, 11.169, 1.724], [-2.234, 6.702, 1.724], [-6.702, 6.702, 1.724], [-11.169, 15.637, 1.724], [2.234, 6.702, 1.724], [-4.468, 11.169, 3.447], [-8.936, 11.169, 3.447], [0.0, 6.702, 3.447], [-4.468, 6.702, 3.447], [-8.936, 15.637, 3.447], [0.0, 2.234, 3.447], [-4.468, 13.403, 4.912], [-8.936, 13.403, 4.912], [0.0, 8.936, 4.912], [-4.468, 8.936, 4.912], [0.0, 0.0, 4.912], [0.0, 4.468, 4.912], [-6.702, 13.403, 6.376], [-11.169, 13.403, 6.376], [-2.234, 8.936, 6.376], [-6.702, 8.936, 6.376], [2.234, 4.468, 6.376], [-2.234, 4.468, 6.376], [-6.701, 11.167, 8.102], [-11.178, 11.17, 8.107], [-2.206, 6.719, 8.143], [-6.631, 6.667, 8.126], [-11.185, 15.64, 8.103], [2.217, 6.72, 8.116], [0.028, 6.489, 9.865], [-4.446, 6.823, 9.881], [-8.948, 15.412, 9.885], [-8.949, 11.402, 9.885], [-4.468, 10.966, 9.856], [0.017, 2.44, 9.907], [-8.93, 8.946, 9.943], [4.422, 4.461, 9.948], [-4.01, 4.414, 10.572], [-2.237, 4.617, 12.656], [-7.297, 14.71, 13.685], [2.997, 4.282, 13.748], [-8.361, 9.881, 13.843], [-5.064, 6.66, 13.865], [-3.766, 10.73, 13.852], [-0.326, 7.405, 13.86], [-1.353, 2.617, 13.857], [-11.626, 13.25, 14.307], [-9.356, 13.683, 15.035], [0.596, 3.569, 15.067], [-6.05, 10.338, 15.141], [-2.722, 7.027, 15.112], [-3.478, 4.676, 15.508], [-10.012, 11.295, 15.591], [-6.776, 7.964, 15.626], [-2.036, 9.384, 15.611], [1.228, 5.874, 15.61], [-8.797, 16.066, 15.621], [-5.309, 12.713, 15.598], [-0.05, 1.226, 15.616], [-11.106, 15.332, 16.217], [-7.69, 12.037, 16.293], [-1.107, 5.301, 16.265], [-4.397, 8.668, 16.341], [-1.73, 2.975, 16.766], [-7.009, 14.312, 16.919], [-11.764, 13.056, 16.911], [-0.371, 7.585, 16.895], [-5.078, 6.375, 16.945], [-8.394, 9.748, 16.954], [2.977, 4.205, 16.938], [-3.695, 10.949, 16.959], [-9.379, 13.707, 17.557], [-6.041, 10.344, 17.63], [-2.727, 6.986, 17.604], [0.624, 3.626, 17.566], [-3.336, 4.616, 18.134], [1.242, 5.986, 18.133], [-10.016, 11.354, 18.167], [-2.091, 9.334, 18.176], [-5.408, 12.697, 18.183], [-8.78, 16.036, 18.162], [-6.688, 7.993, 18.19], [0.014, 1.269, 18.152], [-7.711, 12.022, 18.819], [-11.082, 15.351, 18.791], [-1.053, 5.306, 18.802], [-4.388, 8.661, 18.854], [-8.369, 9.708, 19.517], [-11.722, 13.038, 19.48], [-1.687, 2.978, 19.452], [-5.039, 6.34, 19.511], [-7.074, 14.344, 19.496], [2.948, 4.275, 19.48], [-0.402, 7.626, 19.472], [-3.734, 10.982, 19.524], [-6.054, 10.345, 20.207], [-9.4, 13.693, 20.159], [0.631, 3.629, 20.144], [-2.715, 6.981, 20.178], [-10.079, 11.398, 20.826], [-0.032, 1.331, 20.791], [-3.396, 4.682, 20.803], [-6.742, 8.046, 20.854], [-5.367, 12.642, 20.848], [-8.724, 15.986, 20.807], [1.312, 5.926, 20.788], [-2.034, 9.28, 20.836], [-7.728, 12.02, 21.458], [-11.084, 15.366, 21.428], [-1.04, 5.306, 21.429], [-4.385, 8.661, 21.464], [-7.106, 14.375, 22.079], [2.932, 4.318, 22.048], [-0.417, 7.655, 22.065], [-3.76, 11.018, 22.113], [-8.356, 9.667, 22.114], [-11.702, 13.016, 22.063], [-1.656, 2.946, 22.036], [-5.006, 6.3, 22.085], [-9.396, 13.689, 22.71], [0.637, 3.632, 22.688], [-2.721, 6.984, 22.722], [-6.057, 10.341, 22.749], [-10.059, 11.383, 23.423], [-0.001, 1.312, 23.366], [-3.352, 4.653, 23.375], [-6.704, 8.038, 23.444], [-8.771, 16.016, 23.373], [1.282, 5.955, 23.366], [-2.054, 9.291, 23.427], [-5.415, 12.646, 23.441], [-7.742, 12.026, 24.102], [-11.091, 15.378, 24.049], [-1.03, 5.292, 24.047], [-4.375, 8.654, 24.1]]}}, {"contact_face": "(10-10)", "contact_strains_percent": [4.6, -0.1], "area_angstrom2": 119.8, "formula": "Cd23Si78Te55V44Zn23", "electron_barrier_eV": 1.04, "hole_barrier_eV": 0.44, "interface_energy_J_per_m2": 1.53, "rough_electron_barriers_at_the_semiconductors_upper_and_lower_faces_from_the_field_in_its_middle_eV": [1.16, 0.91], "depth_of_the_deepest_atom_whose_bonding_differs_from_the_bulks_angstrom": 3.5, "k_mesh": [4, 2, 1], "largest_force_eV_per_angstrom": 0.098, "relaxation_settled": true, "thickest_mixed_layer_angstrom": 0.0, "contact_atoms": 122, "contact_atoms_over_3.6_angstrom_from_the_semiconductors": 79, "structure_from_the_learned_potential": {"lattice_angstrom": [[-4.468, 4.468, 0.0], [-13.403, -13.403, 0.0], [-7.502, -4.115, 41.251]], "species": ["Si", "Si", "Si", "Si", "Si", "Si", "Si", "Si", "V", "V", "V", "V", "Si", "Si", "Si", "Si", "Si", "Si", "Si", "Si", "Si", "Si", "Si", "Si", "V", "V", "V", "V", "V", "V", "V", "V", "Si", "Si", "Si", "Te", "Te", "Te", "Te", "Te", "Te", "Te", "Cd", "Cd", "Cd", "Cd", "Cd", "Te", "Te", "Te", "Te", "Te", "Te", "Zn", "Zn", "Zn", "Zn", "Zn", "Zn", "Te", "Te", "Te", "Te", "Te", "Te", "Cd", "Cd", "Cd", "Cd", "Cd", "Cd", "Te", "Te", "Te", "Te", "Te", "Te", "Zn", "Zn", "Zn", "Zn", "Zn", "Zn", "Te", "Te", "Te", "Te", "Te", "Te", "Cd", "Cd", "Cd", "Cd", "Cd", "Cd", "Te", "Te", "Te", "Te", "Te", "Te", "Zn", "Zn", "Zn", "Zn", "Zn", "Zn", "Te", "Te", "Te", "Te", "Te", "Te", "Cd", "Cd", "Cd", "Cd", "Cd", "Cd", "Te", "Te", "Te", "Te", "Te", "Te", "Zn", "Zn", "Zn", "Te", "Zn", "Te", "Te", "Te", "Te", "Te", "Zn", "Si", "Si", "Si", "V", "V", "V", "V", "V", "V", "V", "V", "Si", "Si", "Si", "Si", "Si", "Si", "Si", "Si", "Si", "Si", "Si", "Si", "V", "V", "V", "V", "Si", "Si", "Si", "Si", "Si", "Si", "Si", "Si", "Si", "Si", "Si", "Si", "V", "V", "V", "V", "V", "V", "V", "V", "Si", "Si", "Si", "Si", "Si", "Si", "Si", "Si", "Si", "Si", "Si", "Si", "V", "V", "V", "V", "Si", "Si", "Si", "Si", "Si", "Si", "Si", "Si", "Si", "Si", "Si", "Si", "V", "V", "V", "V", "V", "V", "V", "V", "Si", "Si", "Si", "Si"], "cartesian_positions_angstrom": [[-17.478, -8.916, -17.281], [-4.232, 1.366, -17.278], [-14.266, -8.678, -17.244], [-10.893, -5.338, -17.232], [-10.753, -2.224, -17.228], [-14.118, -5.59, -17.218], [-7.444, 1.121, -17.225], [-7.572, -1.951, -17.216], [-6.931, -4.329, -16.646], [-13.651, -11.054, -16.641], [-3.614, -0.972, -16.621], [-10.271, -7.676, -16.591], [-5.723, 2.884, -16.054], [-15.999, -10.434, -16.047], [-12.394, -3.85, -15.999], [-9.23, -3.716, -15.966], [-15.793, -7.222, -15.874], [-12.608, -7.071, -15.86], [-9.117, -0.519, -15.851], [-5.921, -0.311, -15.84], [-5.323, -2.683, -15.33], [-1.916, 0.704, -15.34], [-8.557, -5.983, -15.284], [-11.974, -9.39, -15.202], [-14.35, -8.859, -14.746], [-14.07, -5.469, -14.709], [-17.503, -8.958, -14.725], [-4.199, 1.445, -14.726], [-7.387, 1.288, -14.693], [-7.648, -2.033, -14.676], [-10.85, -5.314, -14.665], [-10.8, -2.315, -14.659], [-13.53, -11.135, -14.103], [-3.707, -0.836, -14.094], [-10.391, -7.669, -14.068], [-5.774, 2.889, -13.011], [-9.228, -3.765, -12.959], [-15.936, -10.382, -12.98], [-12.445, -3.957, -12.937], [-6.432, -4.943, -12.738], [-14.139, -7.224, -12.711], [-7.554, -0.365, -12.559], [-5.294, -2.268, -12.442], [-11.404, -6.667, -11.631], [-15.621, -6.895, -10.312], [-6.681, -6.416, -10.326], [-6.58, 2.132, -10.173], [-4.723, -2.234, -9.511], [-9.241, -6.688, -9.411], [-13.666, -11.197, -9.406], [-8.652, -2.276, -9.311], [-4.069, 2.224, -9.291], [-13.133, -6.682, -9.124], [-13.39, -9.063, -7.826], [-13.415, -4.393, -7.809], [-8.97, -4.443, -7.848], [-8.946, -0.071, -7.875], [-4.473, 0.045, -7.851], [0.0, 0.006, -7.863], [-15.637, -8.936, -6.376], [-11.169, -8.936, -6.376], [-11.169, -4.468, -6.376], [-6.702, -4.468, -6.376], [-6.702, 0.0, -6.376], [-2.234, 0.0, -6.376], [-2.234, 2.234, -4.653], [-15.637, -6.702, -4.653], [-11.169, -6.702, -4.653], [-11.169, -2.234, -4.653], [-6.702, -2.234, -4.653], [-6.702, 2.234, -4.653], [-13.403, -11.169, -2.929], [-13.403, -6.702, -2.929], [-8.936, -6.702, -2.929], [-8.936, -2.234, -2.929], [-4.468, -2.234, -2.929], [-4.468, 2.234, -2.929], [-13.403, -8.936, -1.464], [-13.403, -4.468, -1.464], [-8.936, -4.468, -1.464], [-8.936, 0.0, -1.464], [-4.468, 0.0, -1.464], [0.0, 0.0, -1.464], [-15.637, -8.936, 0.0], [-11.169, -8.936, 0.0], [-11.169, -4.468, 0.0], [-6.702, -4.468, 0.0], [-6.702, 0.0, 0.0], [-2.234, 0.0, 0.0], [-2.234, 2.234, 1.724], [-15.637, -6.702, 1.724], [-11.169, -6.702, 1.724], [-11.169, -2.234, 1.724], [-6.702, -2.234, 1.724], [-6.702, 2.234, 1.724], [-13.403, -11.169, 3.447], [-13.403, -6.702, 3.447], [-8.936, -6.702, 3.447], [-8.936, -2.234, 3.447], [-4.468, -2.234, 3.447], [-4.468, 2.234, 3.447], [-13.403, -8.936, 4.912], [-13.403, -4.468, 4.912], [-8.936, -4.468, 4.912], [-8.936, 0.0, 4.912], [-4.468, 0.0, 4.912], [0.0, 0.0, 4.912], [-15.637, -8.936, 6.376], [-11.169, -8.936, 6.376], [-11.169, -4.468, 6.376], [-6.702, -4.468, 6.376], [-6.702, 0.0, 6.376], [-2.234, 0.0, 6.376], [-2.279, 2.222, 8.087], [-15.563, -6.733, 8.137], [-11.18, -6.687, 8.141], [-11.142, -2.227, 8.134], [-6.762, -2.231, 8.114], [-6.699, 2.223, 8.103], [-4.492, -1.858, 9.76], [-13.381, -11.076, 9.753], [-8.945, -6.402, 9.818], [-4.466, 1.917, 9.848], [-8.948, -2.273, 9.942], [-13.312, -6.816, 10.154], [-0.141, -0.111, 10.286], [-4.415, -4.274, 10.332], [-9.218, -8.801, 10.43], [-10.666, -8.788, 12.828], [-12.679, -6.809, 13.079], [-7.181, -3.99, 13.115], [-3.683, -3.66, 13.122], [-0.735, -0.589, 13.184], [-7.232, -7.236, 13.17], [-13.884, -10.754, 13.272], [-7.728, -1.637, 14.207], [-10.984, -5.154, 14.232], [-14.563, -8.266, 14.278], [-4.309, 1.399, 14.371], [-13.333, -4.422, 14.865], [-5.703, -5.483, 14.903], [-8.675, -5.652, 14.906], [-12.27, -9.116, 14.912], [-6.594, 2.165, 14.937], [-12.41, -12.332, 14.937], [-5.351, -2.552, 14.944], [-2.021, 0.971, 14.976], [-9.378, -3.333, 15.49], [-16.122, -10.135, 15.542], [-6.028, -0.192, 15.542], [-12.78, -6.757, 15.638], [-3.701, -0.771, 16.07], [-10.675, -10.602, 16.063], [-10.42, -7.398, 16.069], [-7.233, -7.204, 16.218], [-8.318, 0.559, 16.239], [-7.121, -4.052, 16.241], [-4.994, 3.924, 16.273], [-13.853, -10.802, 16.276], [-11.09, -5.084, 16.817], [-14.456, -8.443, 16.85], [-4.372, 1.578, 16.892], [-7.727, -1.747, 16.884], [-8.995, -8.936, 17.426], [-12.078, -9.06, 17.449], [-5.354, -2.388, 17.476], [-2.254, -2.258, 17.487], [-5.623, -5.572, 17.472], [-8.739, -5.71, 17.462], [-12.33, -12.293, 17.499], [-2.039, 0.948, 17.516], [-16.113, -10.138, 18.123], [-6.042, -0.092, 18.12], [-9.411, -3.406, 18.092], [-12.77, -6.764, 18.137], [-0.561, -0.563, 18.831], [-3.894, -3.901, 18.816], [-7.274, -7.246, 18.789], [-10.628, -10.594, 18.77], [-13.793, -10.764, 18.824], [-3.721, -0.73, 18.802], [-7.093, -4.062, 18.808], [-10.444, -7.414, 18.758], [-14.44, -8.442, 19.46], [-4.378, 1.584, 19.48], [-7.727, -1.749, 19.47], [-11.09, -5.094, 19.438], [-12.275, -12.247, 20.123], [-2.211, -2.204, 20.134], [-5.566, -5.54, 20.105], [-8.932, -8.887, 20.095], [-2.071, 0.923, 20.139], [-5.421, -2.423, 20.123], [-8.79, -5.768, 20.096], [-12.137, -9.121, 20.113], [-16.11, -10.128, 20.756], [-6.052, -0.084, 20.759], [-9.42, -3.423, 20.729], [-12.77, -6.767, 20.735], [-13.762, -10.751, 21.384], [-3.702, -0.712, 21.388], [-7.068, -4.054, 21.355], [-10.423, -7.398, 21.359], [-0.581, -0.574, 21.39], [-3.938, -3.915, 21.38], [-7.299, -7.26, 21.351], [-10.644, -10.609, 21.372], [-4.377, 1.59, 22.053], [-7.731, -1.746, 22.031], [-11.106, -5.099, 22.014], [-14.431, -8.443, 22.03], [-2.223, -2.231, 22.721], [-5.591, -5.575, 22.657], [-8.951, -8.91, 22.694], [-12.277, -12.271, 22.688], [-2.057, 0.944, 22.693], [-5.42, -2.394, 22.703], [-8.788, -5.744, 22.655], [-12.12, -9.091, 22.704], [-16.094, -10.126, 23.392], [-6.054, -0.08, 23.411], [-9.421, -3.424, 23.355], [-12.773, -6.764, 23.37]]}, "structure_relaxed_in_r2scan": {"lattice_angstrom": [[-4.468, 4.468, 0.0], [-13.403, -13.403, 0.0], [-7.499, -4.089, 41.27]], "species": ["Si", "Si", "Si", "Si", "Si", "Si", "Si", "Si", "V", "V", "V", "V", "Si", "Si", "Si", "Si", "Si", "Si", "Si", "Si", "Si", "Si", "Si", "Si", "V", "V", "V", "V", "V", "V", "V", "V", "Si", "Si", "Si", "Te", "Te", "Te", "Te", "Te", "Te", "Te", "Cd", "Cd", "Cd", "Cd", "Cd", "Te", "Te", "Te", "Te", "Te", "Te", "Zn", "Zn", "Zn", "Zn", "Zn", "Zn", "Te", "Te", "Te", "Te", "Te", "Te", "Cd", "Cd", "Cd", "Cd", "Cd", "Cd", "Te", "Te", "Te", "Te", "Te", "Te", "Zn", "Zn", "Zn", "Zn", "Zn", "Zn", "Te", "Te", "Te", "Te", "Te", "Te", "Cd", "Cd", "Cd", "Cd", "Cd", "Cd", "Te", "Te", "Te", "Te", "Te", "Te", "Zn", "Zn", "Zn", "Zn", "Zn", "Zn", "Te", "Te", "Te", "Te", "Te", "Te", "Cd", "Cd", "Cd", "Cd", "Cd", "Cd", "Te", "Te", "Te", "Te", "Te", "Te", "Zn", "Zn", "Zn", "Te", "Zn", "Te", "Te", "Te", "Te", "Te", "Zn", "Si", "Si", "Si", "V", "V", "V", "V", "V", "V", "V", "V", "Si", "Si", "Si", "Si", "Si", "Si", "Si", "Si", "Si", "Si", "Si", "Si", "V", "V", "V", "V", "Si", "Si", "Si", "Si", "Si", "Si", "Si", "Si", "Si", "Si", "Si", "Si", "V", "V", "V", "V", "V", "V", "V", "V", "Si", "Si", "Si", "Si", "Si", "Si", "Si", "Si", "Si", "Si", "Si", "Si", "V", "V", "V", "V", "Si", "Si", "Si", "Si", "Si", "Si", "Si", "Si", "Si", "Si", "Si", "Si", "V", "V", "V", "V", "V", "V", "V", "V", "Si", "Si", "Si", "Si"], "cartesian_positions_angstrom": [[-17.486, -8.925, -17.287], [-4.25, 1.33, -17.279], [-14.268, -8.684, -17.25], [-10.898, -5.38, -17.228], [-10.756, -2.248, -17.222], [-14.143, -5.626, -17.221], [-7.46, 1.1, -17.231], [-7.57, -1.963, -17.202], [-6.939, -4.353, -16.66], [-13.675, -11.048, -16.692], [-3.613, -1.017, -16.652], [-10.262, -7.731, -16.634], [-5.705, 2.892, -16.074], [-16.031, -10.477, -16.07], [-12.373, -3.852, -16.016], [-9.238, -3.764, -15.957], [-15.804, -7.234, -15.894], [-12.63, -7.114, -15.879], [-9.107, -0.513, -15.859], [-5.946, -0.343, -15.879], [-5.329, -2.686, -15.378], [-1.909, 0.699, -15.369], [-8.59, -6.042, -15.347], [-11.998, -9.424, -15.252], [-14.384, -8.88, -14.752], [-14.071, -5.494, -14.709], [-17.469, -9.004, -14.73], [-4.242, 1.436, -14.738], [-7.381, 1.264, -14.694], [-7.643, -2.018, -14.639], [-10.908, -5.323, -14.649], [-10.775, -2.346, -14.666], [-13.538, -11.165, -14.114], [-3.676, -0.852, -14.114], [-10.429, -7.697, -14.114], [-5.786, 2.907, -13.019], [-9.356, -3.878, -12.864], [-15.932, -10.469, -12.995], [-12.516, -3.918, -12.934], [-6.538, -4.819, -12.841], [-14.194, -7.266, -12.678], [-7.536, -0.356, -12.508], [-5.239, -2.19, -12.385], [-11.444, -6.669, -11.694], [-15.59, -6.89, -10.247], [-6.678, -6.313, -10.36], [-6.571, 2.075, -10.24], [-4.697, -2.228, -9.476], [-9.215, -6.653, -9.414], [-13.658, -11.195, -9.42], [-8.665, -2.247, -9.32], [-4.076, 2.23, -9.285], [-13.091, -6.668, -9.127], [-13.389, -9.077, -7.828], [-13.406, -4.366, -7.818], [-8.979, -4.414, -7.851], [-8.945, -0.083, -7.852], [-4.468, 0.078, -7.84], [-0.006, 0.006, -7.869], [-15.637, -8.936, -6.376], [-11.169, -8.936, -6.376], [-11.169, -4.468, -6.376], [-6.702, -4.468, -6.376], [-6.702, 0.0, -6.376], [-2.234, 0.0, -6.376], [-2.234, 2.234, -4.653], [-15.637, -6.702, -4.653], [-11.169, -6.702, -4.653], [-11.169, -2.234, -4.653], [-6.702, -2.234, -4.653], [-6.702, 2.234, -4.653], [-13.403, -11.169, -2.929], [-13.403, -6.702, -2.929], [-8.936, -6.702, -2.929], [-8.936, -2.234, -2.929], [-4.468, -2.234, -2.929], [-4.468, 2.234, -2.929], [-13.403, -8.936, -1.464], [-13.403, -4.468, -1.464], [-8.936, -4.468, -1.464], [-8.936, 0.0, -1.464], [-4.468, 0.0, -1.464], [0.0, 0.0, -1.464], [-15.637, -8.936, 0.0], [-11.169, -8.936, 0.0], [-11.169, -4.468, 0.0], [-6.702, -4.468, 0.0], [-6.702, 0.0, 0.0], [-2.234, 0.0, 0.0], [-2.234, 2.234, 1.724], [-15.637, -6.702, 1.724], [-11.169, -6.702, 1.724], [-11.169, -2.234, 1.724], [-6.702, -2.234, 1.724], [-6.702, 2.234, 1.724], [-13.403, -11.169, 3.447], [-13.403, -6.702, 3.447], [-8.936, -6.702, 3.447], [-8.936, -2.234, 3.447], [-4.468, -2.234, 3.447], [-4.468, 2.234, 3.447], [-13.403, -8.936, 4.912], [-13.403, -4.468, 4.912], [-8.936, -4.468, 4.912], [-8.936, 0.0, 4.912], [-4.468, 0.0, 4.912], [0.0, 0.0, 4.912], [-15.637, -8.936, 6.376], [-11.169, -8.936, 6.376], [-11.169, -4.468, 6.376], [-6.702, -4.468, 6.376], [-6.702, 0.0, 6.376], [-2.234, 0.0, 6.376], [-2.259, 2.221, 8.084], [-15.602, -6.731, 8.121], [-11.143, -6.687, 8.135], [-11.13, -2.225, 8.117], [-6.761, -2.229, 8.104], [-6.716, 2.225, 8.095], [-4.502, -1.883, 9.763], [-13.37, -11.078, 9.783], [-8.92, -6.365, 9.799], [-4.462, 1.93, 9.813], [-8.949, -2.291, 9.921], [-13.272, -6.778, 10.185], [-0.11, -0.114, 10.355], [-4.437, -4.299, 10.366], [-9.154, -8.754, 10.46], [-10.649, -8.88, 12.81], [-12.661, -6.848, 13.009], [-7.202, -3.997, 13.101], [-3.68, -3.702, 13.126], [-0.665, -0.619, 13.215], [-7.184, -7.256, 13.156], [-13.948, -10.76, 13.268], [-7.733, -1.675, 14.212], [-10.984, -5.148, 14.216], [-14.594, -8.318, 14.27], [-4.337, 1.327, 14.37], [-13.323, -4.39, 14.861], [-5.721, -5.455, 14.905], [-8.667, -5.706, 14.896], [-12.292, -9.137, 14.896], [-6.615, 2.179, 14.961], [-12.44, -12.298, 14.927], [-5.331, -2.552, 14.929], [-2.019, 0.922, 14.966], [-9.388, -3.337, 15.509], [-16.148, -10.155, 15.55], [-6.064, -0.192, 15.563], [-12.795, -6.761, 15.618], [-3.74, -0.772, 16.092], [-10.66, -10.588, 16.078], [-10.448, -7.412, 16.078], [-7.209, -7.172, 16.22], [-8.322, 0.563, 16.232], [-7.146, -4.056, 16.222], [-4.98, 3.943, 16.279], [-13.894, -10.83, 16.276], [-11.131, -5.073, 16.824], [-14.434, -8.449, 16.858], [-4.395, 1.59, 16.923], [-7.734, -1.748, 16.921], [-9.018, -8.938, 17.422], [-12.076, -9.056, 17.442], [-5.353, -2.375, 17.47], [-2.275, -2.259, 17.483], [-5.631, -5.564, 17.464], [-8.76, -5.711, 17.442], [-12.326, -12.285, 17.483], [-2.052, 0.943, 17.511], [-16.115, -10.132, 18.117], [-6.047, -0.089, 18.12], [-9.428, -3.402, 18.086], [-12.78, -6.765, 18.122], [-0.563, -0.568, 18.831], [-3.903, -3.908, 18.81], [-7.292, -7.252, 18.778], [-10.638, -10.601, 18.759], [-13.798, -10.763, 18.825], [-3.728, -0.718, 18.793], [-7.112, -4.049, 18.796], [-10.452, -7.4, 18.748], [-14.439, -8.441, 19.471], [-4.389, 1.587, 19.504], [-7.74, -1.746, 19.493], [-11.11, -5.092, 19.453], [-12.266, -12.24, 20.13], [-2.213, -2.194, 20.137], [-5.573, -5.528, 20.103], [-8.938, -8.881, 20.102], [-2.087, 0.919, 20.145], [-5.439, -2.426, 20.121], [-8.812, -5.769, 20.092], [-12.154, -9.132, 20.12], [-16.111, -10.128, 20.758], [-6.064, -0.08, 20.768], [-9.43, -3.421, 20.735], [-12.778, -6.769, 20.736], [-13.753, -10.749, 21.395], [-3.703, -0.701, 21.394], [-7.072, -4.037, 21.358], [-10.422, -7.386, 21.36], [-0.588, -0.582, 21.397], [-3.96, -3.919, 21.382], [-7.321, -7.268, 21.35], [-10.66, -10.611, 21.382], [-4.382, 1.588, 22.044], [-7.744, -1.738, 22.015], [-11.117, -5.101, 22.004], [-14.436, -8.444, 22.011], [-2.224, -2.226, 22.736], [-5.604, -5.574, 22.662], [-8.959, -8.903, 22.714], [-12.272, -12.278, 22.713], [-2.064, 0.936, 22.713], [-5.434, -2.386, 22.716], [-8.793, -5.735, 22.658], [-12.134, -9.086, 22.722], [-16.092, -10.134, 23.392], [-6.069, -0.078, 23.407], [-9.433, -3.421, 23.359], [-12.78, -6.76, 23.372]]}}, {"contact_face": "(10-11)", "contact_strains_percent": [4.0, -5.1], "area_angstrom2": 99.8, "formula": "Cd20Si59Te47V36Zn20", "electron_barrier_eV": 0.81, "hole_barrier_eV": 0.67, "interface_energy_J_per_m2": 1.66, "rough_electron_barriers_at_the_semiconductors_upper_and_lower_faces_from_the_field_in_its_middle_eV": [1.07, 0.55], "k_mesh": [4, 4, 1], "largest_force_eV_per_angstrom": 0.075, "relaxation_settled": true, "thickest_mixed_layer_angstrom": 0.0, "contact_atoms": 95, "contact_atoms_over_3.6_angstrom_from_the_semiconductors": 60, "structure_from_the_learned_potential": {"lattice_angstrom": [[4.468, 8.936, 0.0], [-8.936, 4.468, 0.0], [-3.564, 3.096, 39.913]], "species": ["Si", "Si", "Si", "Si", "Si", "Si", "Si", "Si", "Si", "Si", "Si", "Si", "V", "V", "Si", "V", "Si", "Si", "V", "V", "V", "V", "V", "V", "Si", "Si", "Te", "Te", "Te", "Te", "Te", "Te", "Cd", "Cd", "Cd", "Cd", "Cd", "Te", "Te", "Te", "Te", "Te", "Zn", "Zn", "Zn", "Zn", "Zn", "Te", "Te", "Te", "Te", "Te", "Cd", "Cd", "Cd", "Cd", "Cd", "Te", "Te", "Te", "Te", "Te", "Zn", "Zn", "Zn", "Zn", "Zn", "Te", "Te", "Te", "Te", "Te", "Cd", "Cd", "Cd", "Cd", "Cd", "Te", "Te", "Te", "Te", "Te", "Zn", "Zn", "Zn", "Zn", "Zn", "Te", "Te", "Te", "Te", "Te", "Cd", "Cd", "Cd", "Cd", "Cd", "Te", "Te", "Te", "Te", "Te", "Zn", "Zn", "Zn", "Zn", "Te", "Te", "Te", "Te", "Te", "Te", "Zn", "Si", "Si", "V", "V", "V", "Si", "V", "V", "V", "Si", "Si", "V", "V", "Si", "V", "Si", "Si", "Si", "Si", "Si", "Si", "Si", "Si", "Si", "Si", "Si", "Si", "Si", "Si", "Si", "V", "V", "V", "V", "V", "V", "V", "V", "V", "Si", "Si", "Si", "Si", "Si", "Si", "Si", "Si", "Si", "Si", "Si", "Si", "Si", "Si", "Si", "Si", "Si", "Si", "V", "V", "V", "V", "V", "V", "V", "V", "V", "Si", "Si", "Si"], "cartesian_positions_angstrom": [[0.461, 9.852, -16.952], [1.965, 5.405, -16.946], [-5.49, 5.402, -16.877], [-4.066, 9.573, -16.359], [-1.056, 0.69, -16.342], [-0.322, 5.933, -16.338], [-1.82, 10.393, -16.329], [-2.611, 5.203, -16.278], [-7.729, 6.002, -16.265], [-4.097, 3.38, -15.72], [-5.654, 7.793, -15.723], [1.904, 7.841, -15.697], [0.977, 3.975, -15.298], [-6.424, 3.868, -15.261], [-1.332, 3.21, -15.211], [-0.443, 8.4, -15.22], [-2.753, 7.615, -15.177], [-4.233, 12.062, -15.019], [1.673, 10.27, -14.814], [-5.717, 10.213, -14.768], [-4.356, 5.845, -14.638], [0.104, 1.306, -14.193], [-2.796, 9.984, -14.159], [-1.253, 5.623, -14.138], [-0.555, 10.805, -14.092], [1.036, 6.259, -14.029], [-4.659, 8.445, -13.032], [-6.586, 5.022, -12.869], [0.343, 3.615, -12.754], [-3.121, 4.575, -12.589], [-1.096, 8.314, -12.622], [2.701, 9.362, -12.552], [2.34, 6.587, -11.618], [-2.239, 11.175, -11.526], [-6.601, 7.097, -10.789], [-2.174, 6.449, -10.717], [-2.339, 2.382, -10.675], [-4.483, 11.159, -9.561], [0.252, 6.626, -9.373], [-0.26, 11.157, -9.322], [-4.428, 6.746, -9.119], [0.022, 2.247, -9.155], [-4.492, 4.402, -7.796], [-4.459, 9.098, -7.84], [-0.006, -0.116, -7.879], [0.022, 4.51, -7.785], [0.003, 8.88, -7.879], [-6.702, 4.468, -6.376], [2.234, 4.468, -6.376], [2.234, 8.936, -6.376], [-2.234, 4.468, -6.376], [-2.234, 8.936, -6.376], [-2.234, 11.169, -4.653], [-6.702, 6.702, -4.653], [2.234, 6.702, -4.653], [-2.234, 2.234, -4.653], [-2.234, 6.702, -4.653], [0.0, 11.169, -2.929], [-4.468, 6.702, -2.929], [-4.468, 11.169, -2.929], [0.0, 2.234, -2.929], [0.0, 6.702, -2.929], [-4.468, 4.468, -1.464], [-4.468, 8.936, -1.464], [0.0, 0.0, -1.464], [0.0, 4.468, -1.464], [0.0, 8.936, -1.464], [-6.702, 4.468, 0.0], [2.234, 4.468, 0.0], [2.234, 8.936, 0.0], [-2.234, 4.468, 0.0], [-2.234, 8.936, 0.0], [-2.234, 11.169, 1.724], [-6.702, 6.702, 1.724], [2.234, 6.702, 1.724], [-2.234, 2.234, 1.724], [-2.234, 6.702, 1.724], [0.0, 11.169, 3.447], [-4.468, 6.702, 3.447], [-4.468, 11.169, 3.447], [0.0, 2.234, 3.447], [0.0, 6.702, 3.447], [-4.468, 4.468, 4.912], [-4.468, 8.936, 4.912], [0.0, 0.0, 4.912], [0.0, 4.468, 4.912], [0.0, 8.936, 4.912], [-6.702, 4.468, 6.376], [2.234, 4.468, 6.376], [2.234, 8.936, 6.376], [-2.234, 4.468, 6.376], [-2.234, 8.936, 6.376], [-2.145, 11.164, 8.161], [-6.63, 6.716, 8.144], [2.303, 6.717, 8.065], [-2.239, 2.245, 8.135], [-2.458, 6.709, 8.047], [-0.062, 6.576, 9.589], [0.024, 2.234, 9.777], [-4.463, 6.417, 9.919], [-4.429, 2.269, 9.94], [-4.487, 11.054, 9.968], [0.063, 8.837, 10.798], [-4.621, 8.663, 11.101], [0.18, 4.455, 11.111], [-4.166, 12.05, 12.384], [-5.915, 4.238, 12.8], [-6.834, 8.388, 12.879], [-0.647, 1.148, 12.877], [-1.715, 5.035, 13.057], [-2.865, 9.232, 13.129], [0.71, 7.929, 13.169], [-0.24, 11.045, 13.75], [-5.124, 11.047, 14.557], [-3.693, 6.468, 14.63], [0.046, 3.051, 14.639], [-1.478, 7.342, 14.647], [-2.857, 11.762, 14.664], [-2.242, 2.143, 14.667], [2.296, 4.864, 15.301], [-5.228, 4.807, 15.303], [0.782, 9.332, 15.361], [-7.506, 5.44, 15.605], [-0.02, 5.452, 15.658], [3.598, 9.156, 15.706], [-3.83, 9.077, 15.715], [-1.52, 9.881, 15.718], [-2.317, 4.582, 15.724], [-5.394, 7.228, 16.192], [2.123, 7.258, 16.225], [-3.887, 2.819, 16.32], [-3.97, 11.52, 16.805], [-0.946, 2.591, 16.834], [-2.454, 7.044, 16.835], [1.305, 3.331, 16.854], [-0.179, 7.738, 16.853], [-6.173, 3.288, 16.876], [-3.948, 5.244, 17.448], [-5.42, 9.697, 17.47], [2.032, 9.722, 17.489], [-8.544, 5.056, 17.862], [-2.597, 9.505, 17.903], [-1.081, 5.046, 17.886], [-0.29, 10.205, 18.003], [1.209, 5.756, 17.989], [-6.254, 5.748, 17.982], [3.357, 7.687, 18.547], [-4.103, 7.678, 18.538], [-2.598, 3.223, 18.559], [-2.696, 11.909, 19.087], [-1.205, 7.444, 19.077], [0.288, 2.98, 19.088], [-4.892, 3.755, 19.138], [1.069, 8.216, 19.134], [-6.384, 8.215, 19.145], [-4.202, 10.098, 19.661], [-2.71, 5.63, 19.644], [-1.21, 1.165, 19.661], [-1.312, 9.857, 20.203], [0.168, 5.394, 20.196], [-7.28, 5.395, 20.188], [0.955, 10.611, 20.242], [2.433, 6.144, 20.234], [-5.016, 6.145, 20.226], [-4.334, 12.534, 20.779], [-2.857, 8.072, 20.775], [-1.354, 3.602, 20.801], [-5.927, 3.398, 21.289], [0.024, 7.866, 21.287], [1.499, 3.418, 21.31], [2.306, 8.6, 21.341], [-5.158, 8.612, 21.352], [-3.654, 4.146, 21.344], [-2.968, 10.54, 21.888], [-1.503, 6.08, 21.873], [0.004, 1.61, 21.897], [-0.075, 10.266, 22.445], [1.398, 5.811, 22.452], [-6.065, 5.823, 22.429], [-2.315, 2.159, 22.567], [-5.271, 11.083, 22.529], [-3.814, 6.63, 22.506]]}, "structure_relaxed_in_r2scan": {"lattice_angstrom": [[4.468, 8.936, 0.0], [-8.936, 4.468, 0.0], [-3.558, 3.069, 39.925]], "species": ["Si", "Si", "Si", "Si", "Si", "Si", "Si", "Si", "Si", "Si", "Si", "Si", "V", "V", "Si", "V", "Si", "Si", "V", "V", "V", "V", "V", "V", "Si", "Si", "Te", "Te", "Te", "Te", "Te", "Te", "Cd", "Cd", "Cd", "Cd", "Cd", "Te", "Te", "Te", "Te", "Te", "Zn", "Zn", "Zn", "Zn", "Zn", "Te", "Te", "Te", "Te", "Te", "Cd", "Cd", "Cd", "Cd", "Cd", "Te", "Te", "Te", "Te", "Te", "Zn", "Zn", "Zn", "Zn", "Zn", "Te", "Te", "Te", "Te", "Te", "Cd", "Cd", "Cd", "Cd", "Cd", "Te", "Te", "Te", "Te", "Te", "Zn", "Zn", "Zn", "Zn", "Zn", "Te", "Te", "Te", "Te", "Te", "Cd", "Cd", "Cd", "Cd", "Cd", "Te", "Te", "Te", "Te", "Te", "Zn", "Zn", "Zn", "Zn", "Te", "Te", "Te", "Te", "Te", "Te", "Zn", "Si", "Si", "V", "V", "V", "Si", "V", "V", "V", "Si", "Si", "V", "V", "Si", "V", "Si", "Si", "Si", "Si", "Si", "Si", "Si", "Si", "Si", "Si", "Si", "Si", "Si", "Si", "Si", "V", "V", "V", "V", "V", "V", "V", "V", "V", "Si", "Si", "Si", "Si", "Si", "Si", "Si", "Si", "Si", "Si", "Si", "Si", "Si", "Si", "Si", "Si", "Si", "Si", "V", "V", "V", "V", "V", "V", "V", "V", "V", "Si", "Si", "Si"], "cartesian_positions_angstrom": [[0.437, 9.857, -16.943], [1.924, 5.399, -16.972], [-5.53, 5.402, -16.922], [-4.076, 9.584, -16.361], [-1.058, 0.701, -16.321], [-0.332, 5.92, -16.314], [-1.83, 10.38, -16.336], [-2.616, 5.196, -16.275], [-7.729, 5.996, -16.271], [-4.118, 3.39, -15.765], [-5.674, 7.782, -15.722], [1.875, 7.859, -15.694], [0.981, 3.977, -15.265], [-6.428, 3.883, -15.253], [-1.352, 3.24, -15.198], [-0.483, 8.426, -15.157], [-2.78, 7.614, -15.163], [-4.278, 12.112, -15.025], [1.686, 10.275, -14.774], [-5.742, 10.205, -14.797], [-4.398, 5.806, -14.662], [0.128, 1.34, -14.176], [-2.825, 10.066, -14.18], [-1.304, 5.615, -14.134], [-0.557, 10.826, -14.121], [1.004, 6.246, -14.033], [-4.641, 8.442, -13.108], [-6.589, 5.039, -12.832], [0.358, 3.664, -12.706], [-3.157, 4.424, -12.668], [-1.133, 8.463, -12.533], [2.758, 9.32, -12.541], [2.296, 6.567, -11.641], [-2.135, 11.267, -11.458], [-6.631, 7.144, -10.776], [-2.165, 6.407, -10.863], [-2.296, 2.302, -10.628], [-4.464, 11.134, -9.611], [0.216, 6.618, -9.377], [-0.211, 11.166, -9.267], [-4.391, 6.744, -9.188], [0.043, 2.225, -9.103], [-4.485, 4.438, -7.797], [-4.45, 9.083, -7.862], [-0.008, -0.159, -7.88], [0.014, 4.52, -7.782], [-0.004, 8.851, -7.868], [-6.702, 4.468, -6.376], [2.234, 4.468, -6.376], [2.234, 8.936, -6.376], [-2.234, 4.468, -6.376], [-2.234, 8.936, -6.376], [-2.234, 11.169, -4.653], [-6.702, 6.702, -4.653], [2.234, 6.702, -4.653], [-2.234, 2.234, -4.653], [-2.234, 6.702, -4.653], [0.0, 11.169, -2.929], [-4.468, 6.702, -2.929], [-4.468, 11.169, -2.929], [0.0, 2.234, -2.929], [0.0, 6.702, -2.929], [-4.468, 4.468, -1.464], [-4.468, 8.936, -1.464], [0.0, 0.0, -1.464], [0.0, 4.468, -1.464], [0.0, 8.936, -1.464], [-6.702, 4.468, 0.0], [2.234, 4.468, 0.0], [2.234, 8.936, 0.0], [-2.234, 4.468, 0.0], [-2.234, 8.936, 0.0], [-2.234, 11.169, 1.724], [-6.702, 6.702, 1.724], [2.234, 6.702, 1.724], [-2.234, 2.234, 1.724], [-2.234, 6.702, 1.724], [0.0, 11.169, 3.447], [-4.468, 6.702, 3.447], [-4.468, 11.169, 3.447], [0.0, 2.234, 3.447], [0.0, 6.702, 3.447], [-4.468, 4.468, 4.912], [-4.468, 8.936, 4.912], [0.0, 0.0, 4.912], [0.0, 4.468, 4.912], [0.0, 8.936, 4.912], [-6.702, 4.468, 6.376], [2.234, 4.468, 6.376], [2.234, 8.936, 6.376], [-2.234, 4.468, 6.376], [-2.234, 8.936, 6.376], [-2.143, 11.159, 8.162], [-6.635, 6.725, 8.139], [2.278, 6.711, 8.058], [-2.264, 2.241, 8.12], [-2.504, 6.712, 8.044], [-0.088, 6.608, 9.554], [0.002, 2.276, 9.751], [-4.498, 6.473, 9.943], [-4.43, 2.296, 9.939], [-4.504, 11.127, 9.957], [0.083, 8.856, 10.795], [-4.635, 8.748, 11.102], [0.042, 4.496, 11.109], [-4.155, 12.086, 12.389], [-5.957, 4.259, 12.799], [-6.913, 8.511, 12.856], [-0.603, 1.198, 12.874], [-1.907, 5.2, 12.956], [-2.857, 9.283, 13.114], [0.718, 7.946, 13.146], [-0.224, 11.053, 13.736], [-5.119, 10.989, 14.559], [-3.66, 6.409, 14.645], [0.153, 3.028, 14.682], [-1.44, 7.358, 14.65], [-2.859, 11.735, 14.673], [-2.22, 2.154, 14.617], [2.322, 4.811, 15.321], [-5.234, 4.768, 15.289], [0.829, 9.324, 15.362], [-7.484, 5.454, 15.667], [0.024, 5.45, 15.671], [3.582, 9.151, 15.693], [-3.81, 9.041, 15.694], [-1.483, 9.868, 15.711], [-2.248, 4.54, 15.683], [-5.383, 7.197, 16.235], [2.131, 7.239, 16.237], [-3.86, 2.814, 16.33], [-3.94, 11.477, 16.823], [-0.929, 2.553, 16.828], [-2.424, 6.999, 16.826], [1.318, 3.303, 16.883], [-0.167, 7.728, 16.849], [-6.158, 3.253, 16.868], [-3.92, 5.223, 17.435], [-5.39, 9.689, 17.485], [2.063, 9.716, 17.521], [-8.536, 5.035, 17.879], [-2.582, 9.484, 17.896], [-1.065, 5.026, 17.88], [-0.272, 10.18, 18.003], [1.233, 5.735, 17.998], [-6.236, 5.714, 18.001], [3.373, 7.648, 18.558], [-4.08, 7.64, 18.54], [-2.573, 3.185, 18.57], [-2.687, 11.89, 19.092], [-1.198, 7.419, 19.075], [0.289, 2.963, 19.099], [-4.88, 3.748, 19.146], [1.076, 8.21, 19.147], [-6.371, 8.208, 19.157], [-4.191, 10.074, 19.666], [-2.708, 5.602, 19.638], [-1.206, 1.144, 19.673], [-1.307, 9.827, 20.222], [0.176, 5.356, 20.211], [-7.272, 5.36, 20.218], [0.96, 10.576, 20.252], [2.441, 6.11, 20.249], [-5.007, 6.113, 20.234], [-4.331, 12.506, 20.793], [-2.855, 8.042, 20.776], [-1.359, 3.574, 20.81], [-5.928, 3.395, 21.312], [0.024, 7.851, 21.304], [1.507, 3.4, 21.316], [2.315, 8.584, 21.365], [-5.144, 8.602, 21.384], [-3.644, 4.134, 21.372], [-2.966, 10.505, 21.91], [-1.504, 6.042, 21.861], [-0.001, 1.575, 21.91], [-0.086, 10.232, 22.48], [1.394, 5.779, 22.486], [-6.058, 5.791, 22.454], [-2.323, 2.148, 22.582], [-5.269, 11.064, 22.555], [-3.805, 6.618, 22.535]]}}, {"contact_face": "(10-11)", "contact_strains_percent": [4.0, -5.1], "area_angstrom2": 99.8, "formula": "Cd20Si59Te47V36Zn20", "electron_barrier_eV": 0.83, "hole_barrier_eV": 0.65, "interface_energy_J_per_m2": 1.71, "rough_electron_barriers_at_the_semiconductors_upper_and_lower_faces_from_the_field_in_its_middle_eV": [1.04, 0.62], "depth_of_the_deepest_atom_whose_bonding_differs_from_the_bulks_angstrom": 3.4, "k_mesh": [4, 4, 1], "largest_force_eV_per_angstrom": 0.036, "relaxation_settled": true, "thickest_mixed_layer_angstrom": 0.0, "contact_atoms": 95, "contact_atoms_over_3.6_angstrom_from_the_semiconductors": 61, "structure_from_the_learned_potential": {"lattice_angstrom": [[4.468, 8.936, 0.0], [-8.936, 4.468, 0.0], [4.331, -3.013, 39.79]], "species": ["Si", "Si", "Si", "Si", "Si", "Si", "Si", "Si", "Si", "Si", "Si", "Si", "V", "V", "Si", "Si", "Si", "V", "V", "V", "V", "V", "Si", "V", "V", "Si", "Te", "Te", "Te", "Te", "Te", "Te", "Te", "Cd", "Cd", "Cd", "Cd", "Cd", "Te", "Te", "Te", "Te", "Te", "Zn", "Zn", "Zn", "Zn", "Zn", "Te", "Te", "Te", "Te", "Te", "Cd", "Cd", "Cd", "Cd", "Cd", "Te", "Te", "Te", "Te", "Te", "Zn", "Zn", "Zn", "Zn", "Zn", "Te", "Te", "Te", "Te", "Te", "Cd", "Cd", "Cd", "Cd", "Cd", "Te", "Te", "Te", "Te", "Te", "Zn", "Zn", "Zn", "Zn", "Zn", "Te", "Te", "Te", "Te", "Te", "Cd", "Cd", "Cd", "Cd", "Cd", "Te", "Te", "Te", "Te", "Te", "Zn", "Zn", "Zn", "Zn", "Te", "Te", "Te", "Te", "Zn", "Te", "Si", "Si", "Si", "V", "V", "V", "V", "V", "V", "Si", "Si", "Si", "V", "V", "V", "Si", "Si", "Si", "Si", "Si", "Si", "Si", "Si", "Si", "Si", "Si", "Si", "Si", "Si", "Si", "V", "V", "V", "V", "V", "V", "V", "V", "V", "Si", "Si", "Si", "Si", "Si", "Si", "Si", "Si", "Si", "Si", "Si", "Si", "Si", "Si", "Si", "Si", "Si", "Si", "V", "V", "V", "V", "V", "V", "V", "V", "V", "Si", "Si", "Si"], "cartesian_positions_angstrom": [[-2.368, 11.231, -17.314], [2.136, 5.246, -17.309], [-2.326, 3.774, -17.278], [-6.518, 5.178, -16.773], [-2.87, 8.916, -16.764], [2.294, 8.189, -16.736], [-2.118, 6.634, -16.721], [-7.334, 7.422, -16.713], [-2.966, 1.531, -16.696], [-4.737, 3.589, -16.114], [-4.835, 11.174, -16.09], [-0.288, 5.175, -16.028], [-0.922, 10.218, -15.684], [-0.781, 2.84, -15.644], [-0.17, 7.889, -15.608], [-0.184, 0.528, -15.564], [-4.587, 6.525, -15.546], [-5.325, 8.807, -15.577], [1.732, 6.473, -15.136], [-7.18, 3.612, -15.108], [-2.786, 4.944, -15.079], [-2.5, 7.963, -14.597], [-3.209, 10.312, -14.564], [1.63, 9.394, -14.612], [-7.064, 6.279, -14.578], [1.31, 4.142, -14.424], [-5.084, 4.732, -13.506], [-2.167, 2.74, -13.45], [-0.691, 9.586, -13.084], [-1.803, 6.097, -12.909], [-4.461, 8.852, -12.93], [2.453, 7.668, -12.872], [-8.108, 4.45, -12.666], [0.862, 5.437, -12.044], [-7.059, 7.187, -11.683], [-2.126, 2.406, -10.66], [-2.265, 11.355, -11.049], [-2.369, 6.603, -10.179], [-4.887, 6.748, -9.315], [0.198, 2.217, -9.265], [-4.501, 2.295, -9.278], [-4.597, 11.119, -9.442], [0.23, 6.652, -9.339], [-4.496, 4.554, -7.803], [-4.477, 9.02, -7.876], [0.022, -0.172, -7.887], [0.02, 4.472, -7.805], [0.014, 8.929, -7.811], [-6.702, 4.468, -6.376], [2.234, 4.468, -6.376], [2.234, 8.936, -6.376], [-2.234, 4.468, -6.376], [-2.234, 8.936, -6.376], [-2.234, 11.169, -4.653], [-6.702, 6.702, -4.653], [2.234, 6.702, -4.653], [-2.234, 2.234, -4.653], [-2.234, 6.702, -4.653], [0.0, 11.169, -2.929], [-4.468, 6.702, -2.929], [-4.468, 11.169, -2.929], [0.0, 2.234, -2.929], [0.0, 6.702, -2.929], [-4.468, 4.468, -1.464], [-4.468, 8.936, -1.464], [0.0, 0.0, -1.464], [0.0, 4.468, -1.464], [0.0, 8.936, -1.464], [-6.702, 4.468, 0.0], [2.234, 4.468, 0.0], [2.234, 8.936, 0.0], [-2.234, 4.468, 0.0], [-2.234, 8.936, 0.0], [-2.234, 11.169, 1.724], [-6.702, 6.702, 1.724], [2.234, 6.702, 1.724], [-2.234, 2.234, 1.724], [-2.234, 6.702, 1.724], [0.0, 11.169, 3.447], [-4.468, 6.702, 3.447], [-4.468, 11.169, 3.447], [0.0, 2.234, 3.447], [0.0, 6.702, 3.447], [-4.468, 4.468, 4.912], [-4.468, 8.936, 4.912], [0.0, 0.0, 4.912], [0.0, 4.468, 4.912], [0.0, 8.936, 4.912], [-6.702, 4.468, 6.376], [2.234, 4.468, 6.376], [2.234, 8.936, 6.376], [-2.234, 4.468, 6.376], [-2.234, 8.936, 6.376], [-2.503, 11.175, 8.077], [-6.749, 6.73, 8.105], [2.269, 6.69, 8.087], [-2.17, 2.28, 8.18], [-2.091, 6.684, 8.122], [-4.433, 6.339, 9.668], [-4.64, 2.552, 9.663], [0.054, 1.958, 9.874], [-4.586, 10.987, 9.93], [0.153, 6.71, 9.978], [-0.026, 9.178, 10.726], [-4.192, 8.619, 10.799], [-5.109, 4.36, 11.671], [0.126, 2.772, 12.348], [1.999, 9.888, 12.382], [-2.066, 8.832, 12.456], [-2.372, 4.958, 12.537], [-3.457, 12.799, 12.69], [1.029, 7.004, 12.759], [-5.897, 7.577, 12.87], [-4.892, 3.201, 14.008], [-0.344, 4.709, 14.049], [-5.051, 10.613, 14.123], [-6.001, 5.278, 14.142], [-1.444, 6.869, 14.197], [3.076, 8.356, 14.204], [1.205, 3.139, 14.775], [-3.335, 9.077, 14.763], [1.183, 10.578, 14.793], [-3.871, 6.738, 15.134], [-8.41, 5.332, 15.138], [0.536, 8.3, 15.162], [-3.044, 4.485, 15.217], [-3.094, 11.931, 15.228], [1.403, 6.042, 15.235], [-1.22, 10.399, 15.643], [-1.2, 2.951, 15.67], [-5.738, 8.932, 15.741], [-5.513, 4.332, 16.294], [-1.046, 5.864, 16.336], [3.437, 7.356, 16.362], [-6.224, 6.616, 16.35], [2.706, 9.62, 16.362], [-1.786, 8.136, 16.359], [0.779, 4.384, 16.929], [-3.684, 2.884, 16.942], [-3.697, 10.308, 16.942], [-7.973, 4.259, 17.375], [-3.514, 5.723, 17.376], [0.956, 7.243, 17.386], [-4.224, 8.01, 17.461], [0.237, 9.53, 17.484], [0.259, 2.083, 17.486], [-1.687, 11.664, 18.024], [-1.682, 4.223, 18.028], [2.773, 5.71, 18.042], [-5.91, 5.619, 18.569], [-1.443, 7.118, 18.582], [3.021, 8.609, 18.582], [-6.692, 7.889, 18.622], [-2.218, 9.384, 18.63], [-2.212, 1.943, 18.628], [-4.097, 4.118, 19.141], [0.37, 5.607, 19.133], [-4.102, 11.56, 19.127], [-3.86, 6.991, 19.675], [0.603, 8.492, 19.684], [-8.33, 5.508, 19.682], [-4.612, 9.255, 19.709], [-0.146, 10.757, 19.72], [-0.139, 3.307, 19.723], [-6.54, 3.987, 20.277], [-2.06, 5.476, 20.274], [2.392, 6.957, 20.275], [-6.338, 6.84, 20.778], [-1.881, 8.342, 20.782], [2.589, 9.831, 20.772], [-2.613, 10.624, 20.825], [-2.597, 3.184, 20.826], [1.86, 4.651, 20.819], [-4.534, 5.346, 21.394], [-0.078, 6.844, 21.38], [-4.555, 12.78, 21.353], [-4.288, 8.198, 21.913], [0.179, 9.728, 21.927], [0.193, 2.27, 21.95], [-5.084, 10.457, 21.987], [-5.088, 3.039, 22.014], [-0.603, 4.54, 22.018]]}, "structure_relaxed_in_r2scan": {"lattice_angstrom": [[4.468, 8.936, 0.0], [-8.936, 4.468, 0.0], [4.401, -3.05, 39.858]], "species": ["Si", "Si", "Si", "Si", "Si", "Si", "Si", "Si", "Si", "Si", "Si", "Si", "V", "V", "Si", "Si", "Si", "V", "V", "V", "V", "V", "Si", "V", "V", "Si", "Te", "Te", "Te", "Te", "Te", "Te", "Te", "Cd", "Cd", "Cd", "Cd", "Cd", "Te", "Te", "Te", "Te", "Te", "Zn", "Zn", "Zn", "Zn", "Zn", "Te", "Te", "Te", "Te", "Te", "Cd", "Cd", "Cd", "Cd", "Cd", "Te", "Te", "Te", "Te", "Te", "Zn", "Zn", "Zn", "Zn", "Zn", "Te", "Te", "Te", "Te", "Te", "Cd", "Cd", "Cd", "Cd", "Cd", "Te", "Te", "Te", "Te", "Te", "Zn", "Zn", "Zn", "Zn", "Zn", "Te", "Te", "Te", "Te", "Te", "Cd", "Cd", "Cd", "Cd", "Cd", "Te", "Te", "Te", "Te", "Te", "Zn", "Zn", "Zn", "Zn", "Te", "Te", "Te", "Te", "Zn", "Te", "Si", "Si", "Si", "V", "V", "V", "V", "V", "V", "Si", "Si", "Si", "V", "V", "V", "Si", "Si", "Si", "Si", "Si", "Si", "Si", "Si", "Si", "Si", "Si", "Si", "Si", "Si", "Si", "V", "V", "V", "V", "V", "V", "V", "V", "V", "Si", "Si", "Si", "Si", "Si", "Si", "Si", "Si", "Si", "Si", "Si", "Si", "Si", "Si", "Si", "Si", "Si", "Si", "V", "V", "V", "V", "V", "V", "V", "V", "V", "Si", "Si", "Si"], "cartesian_positions_angstrom": [[-2.394, 11.235, -17.365], [2.102, 5.284, -17.322], [-2.335, 3.766, -17.322], [-6.566, 5.197, -16.803], [-2.888, 8.939, -16.773], [2.262, 8.216, -16.765], [-2.144, 6.655, -16.744], [-7.315, 7.464, -16.755], [-3.001, 1.558, -16.707], [-4.769, 3.596, -16.174], [-4.881, 11.214, -16.106], [-0.291, 5.224, -16.071], [-0.965, 10.246, -15.648], [-0.752, 2.876, -15.632], [-0.239, 7.859, -15.6], [-0.249, 0.499, -15.604], [-4.631, 6.532, -15.59], [-5.304, 8.839, -15.609], [1.72, 6.55, -15.122], [-7.202, 3.631, -15.162], [-2.799, 4.945, -15.112], [-2.562, 7.912, -14.618], [-3.254, 10.31, -14.613], [1.576, 9.381, -14.626], [-7.179, 6.286, -14.597], [1.348, 4.184, -14.45], [-5.168, 4.76, -13.548], [-2.241, 2.757, -13.486], [-0.761, 9.541, -13.068], [-1.946, 6.078, -12.843], [-4.48, 8.945, -12.926], [2.477, 7.82, -12.784], [-8.115, 4.308, -12.7], [0.794, 5.557, -12.176], [-7.194, 7.142, -11.807], [-2.178, 2.438, -10.707], [-2.336, 11.146, -11.059], [-2.356, 6.662, -10.103], [-4.903, 6.75, -9.328], [0.169, 2.231, -9.323], [-4.538, 2.302, -9.286], [-4.627, 11.102, -9.393], [0.257, 6.657, -9.359], [-4.493, 4.573, -7.815], [-4.479, 8.984, -7.863], [0.026, -0.166, -7.886], [0.016, 4.47, -7.825], [0.018, 8.955, -7.819], [-6.702, 4.468, -6.376], [2.234, 4.468, -6.376], [2.234, 8.936, -6.376], [-2.234, 4.468, -6.376], [-2.234, 8.936, -6.376], [-2.234, 11.169, -4.653], [-6.702, 6.702, -4.653], [2.234, 6.702, -4.653], [-2.234, 2.234, -4.653], [-2.234, 6.702, -4.653], [0.0, 11.169, -2.929], [-4.468, 6.702, -2.929], [-4.468, 11.169, -2.929], [0.0, 2.234, -2.929], [0.0, 6.702, -2.929], [-4.468, 4.468, -1.464], [-4.468, 8.936, -1.464], [0.0, 0.0, -1.464], [0.0, 4.468, -1.464], [0.0, 8.936, -1.464], [-6.702, 4.468, 0.0], [2.234, 4.468, 0.0], [2.234, 8.936, 0.0], [-2.234, 4.468, 0.0], [-2.234, 8.936, 0.0], [-2.234, 11.169, 1.724], [-6.702, 6.702, 1.724], [2.234, 6.702, 1.724], [-2.234, 2.234, 1.724], [-2.234, 6.702, 1.724], [0.0, 11.169, 3.447], [-4.468, 6.702, 3.447], [-4.468, 11.169, 3.447], [0.0, 2.234, 3.447], [0.0, 6.702, 3.447], [-4.468, 4.468, 4.912], [-4.468, 8.936, 4.912], [0.0, 0.0, 4.912], [0.0, 4.468, 4.912], [0.0, 8.936, 4.912], [-6.702, 4.468, 6.376], [2.234, 4.468, 6.376], [2.234, 8.936, 6.376], [-2.234, 4.468, 6.376], [-2.234, 8.936, 6.376], [-2.517, 11.177, 8.059], [-6.825, 6.734, 8.112], [2.236, 6.694, 8.082], [-2.186, 2.283, 8.19], [-2.13, 6.68, 8.108], [-4.494, 6.309, 9.652], [-4.665, 2.542, 9.661], [0.014, 1.958, 9.933], [-4.593, 10.979, 9.896], [0.104, 6.66, 9.937], [-0.126, 9.127, 10.638], [-4.16, 8.6, 10.718], [-5.103, 4.403, 11.663], [0.282, 2.76, 12.414], [1.844, 9.8, 12.378], [-2.099, 8.821, 12.44], [-2.326, 4.931, 12.556], [-3.506, 12.837, 12.696], [0.918, 7.088, 12.749], [-5.691, 7.642, 13.035], [-4.822, 3.244, 14.022], [-0.33, 4.704, 14.078], [-4.992, 10.643, 14.147], [-6.013, 5.283, 14.183], [-1.449, 6.905, 14.226], [3.075, 8.411, 14.225], [1.266, 3.159, 14.825], [-3.29, 9.076, 14.784], [1.236, 10.591, 14.82], [-3.884, 6.752, 15.172], [-8.396, 5.36, 15.141], [0.549, 8.331, 15.192], [-2.968, 4.518, 15.232], [-3.02, 11.959, 15.227], [1.443, 6.068, 15.223], [-1.175, 10.403, 15.669], [-1.155, 2.959, 15.723], [-5.716, 8.955, 15.773], [-5.46, 4.355, 16.324], [-0.992, 5.89, 16.359], [3.492, 7.379, 16.366], [-6.191, 6.619, 16.388], [2.751, 9.632, 16.381], [-1.741, 8.154, 16.389], [0.805, 4.419, 16.98], [-3.66, 2.909, 16.972], [-3.66, 10.348, 16.972], [-7.939, 4.269, 17.388], [-3.475, 5.736, 17.41], [0.983, 7.253, 17.4], [-4.175, 8.04, 17.478], [0.29, 9.546, 17.509], [0.304, 2.101, 17.516], [-1.623, 11.679, 18.05], [-1.627, 4.24, 18.047], [2.824, 5.741, 18.068], [-5.866, 5.619, 18.594], [-1.411, 7.116, 18.604], [3.067, 8.606, 18.606], [-6.658, 7.896, 18.654], [-2.196, 9.39, 18.656], [-2.188, 1.945, 18.651], [-4.049, 4.122, 19.168], [0.412, 5.619, 19.165], [-4.051, 11.57, 19.147], [-3.814, 7.001, 19.716], [0.652, 8.493, 19.724], [-8.266, 5.515, 19.723], [-4.568, 9.267, 19.737], [-0.086, 10.763, 19.742], [-0.083, 3.313, 19.751], [-6.485, 3.98, 20.305], [-2.019, 5.484, 20.32], [2.437, 6.953, 20.307], [-6.302, 6.83, 20.819], [-1.86, 8.33, 20.82], [2.627, 9.82, 20.809], [-2.588, 10.632, 20.874], [-2.56, 3.184, 20.869], [1.899, 4.652, 20.864], [-4.471, 5.339, 21.434], [-0.023, 6.841, 21.429], [-4.485, 12.771, 21.359], [-4.251, 8.199, 21.95], [0.22, 9.71, 21.956], [0.248, 2.25, 21.996], [-5.055, 10.46, 22.059], [-5.05, 3.029, 22.053], [-0.558, 4.524, 22.043]]}}], "notes_on_the_results": {"notes": ["in cells 1, 2, 3 and 4 the two interfaces together are rich in the semiconductor's anions, as the search could choose among a face's endings and add atoms; a real contact with fewer to draw on could have another barrier", "the search could add or remove atoms at the chemical potentials given, as if from a reservoir, and the interface energy includes what that gained; had the two crystals been their only source, with pure elements left over or the alloy's proportions shifted, the same cells would give 2.22 J/m², or less if those elements reacted in turn", "along (001) this ordered alloy is a stack of pure planes, and the search tried only three of each face's four endings, so which parent compound's layer meets the contact, and a surplus of up to a plane, may come from that limit or from only a slight preference"]}, "run_times": ["structure search with the learned potential PET-MAD, 5 runs (182 to 225 atoms): 934 to 1,409 s each on 16 vCPUs (AMD EPYC, Intel Xeon).", "r²SCAN relaxation in our DFT code, 2 runs (223 to 225 atoms): 301 to 710 s each on 60 vCPUs (AMD EPYC, Intel Xeon).", "r²SCAN single point in our DFT code (225 atoms): 893 s on 60 vCPUs (Intel Xeon).", "r²SCAN single point in our DFT code, 3 runs (182 to 223 atoms): 252 to 523 s each on 60 vCPUs (AMD EPYC, Intel Xeon).", "r²SCAN relaxation in our DFT code, 2 runs (182 atoms): 291 to 573 s each on 16 vCPUs (AMD EPYC)."]}